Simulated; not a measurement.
{"formula": "Ti3Co2Ni", "space_group": "P-3m1", "property": "electric field gradients and quadrupole couplings", "method": {"name": "r²SCAN", "program": "our DFT code", "known_error": "In our tests on 74 crystals, none a known magnet or with a U, 83 quadrupole couplings lay typically 10% from the measured ones, but small ones can be far off, and in four salts with nearly degenerate d orbitals Fe's Mössbauer splittings were mostly 1.6 to 3 times too large."}, "notes": ["The gradients are for atoms at rest. Vzz is the tensor's principal value of largest size. A coupling is the size of eQVzz/h, for the isotope's tabulated quadrupole moment Q (Stone, IAEA, INDC(NDS)-0833, 2021). A site's number counts its element's sites in the structure's order.", "The gradient at Ni is less sure than the known error says. In our repeats of gradients over 0.3 × 10²¹ V/m² that passed our other checks, our DFT code's and VASP's sizes differed by over a quarter at 17 of 48 sites of Ni and 12 of 44 of Ir, against 4% of all others.", "The gradients are those of the magnetic state, whose order, uneven filling of the orbitals or slight distortion can give a site a gradient or an asymmetry that the structure's symmetry forbids. Where it makes a site's atoms differ, the largest is given. An NQR line leaves out the hyperfine field of that order, which would split it.", "The remaining notes are on the crystal's structure and ground state.", "r²SCAN puts the magnetic metals Cr, Fe and Co too low in energy beside many of their compounds, so one that has been made can seem unstable, most of all where that element is among its competing phases.", "r²SCAN can give a metal moments that are too large, or that the real one lacks, and can choose the wrong order."], "caution": "Some of these results are doubtful; see the notes after them.", "values": {"sites": {"Ti1": {"Vzz_1e21_V_per_m2": 0.37, "asymmetry": 0.0, "isotope": "49Ti", "quadrupole_coupling_size_MHz": 2.2, "highest_NQR_line_MHz": 0.471}, "Ti2": {"Vzz_1e21_V_per_m2": -0.29, "asymmetry": 0.0, "isotope": "49Ti", "quadrupole_coupling_size_MHz": 1.71, "highest_NQR_line_MHz": 0.367}, "Ti3": {"Vzz_1e21_V_per_m2": -0.17, "asymmetry": 0.0, "isotope": "49Ti", "quadrupole_coupling_size_MHz": 1.02, "highest_NQR_line_MHz": 0.218}, "Co1": {"Vzz_1e21_V_per_m2": 0.38, "asymmetry": 0.0, "Vzz_axis": "along c (towards a neighbouring Ti)", "isotope": "59Co", "quadrupole_coupling_size_MHz": 3.86, "highest_NQR_line_MHz": 0.826}, "Co2": {"Vzz_1e21_V_per_m2": -0.25, "asymmetry": 0.0, "Vzz_axis": "along c (towards a neighbouring Ti)", "isotope": "59Co", "quadrupole_coupling_size_MHz": 2.52, "highest_NQR_line_MHz": 0.54}, "Co3": {"Vzz_1e21_V_per_m2": -0.24, "asymmetry": 0.0, "Vzz_axis": "along c (towards a neighbouring Ti)", "isotope": "59Co", "quadrupole_coupling_size_MHz": 2.44, "highest_NQR_line_MHz": 0.523}, "Ni": {"Vzz_1e21_V_per_m2": 0.06, "asymmetry": 0.0, "isotope": "61Ni", "quadrupole_coupling_size_MHz": 0.239, "highest_NQR_line_MHz": 0.119}}}, "structure": {"cell": {"a": 4.235, "c": 10.36}, "sites": [["Ti", "2c", 0, 0, 0.2494], ["Ti", "2d", "1/3", "2/3", 0.0833], ["Ti", "2d", "1/3", "2/3", 0.583], ["Co", "1a", 0, 0, 0], ["Co", "1b", 0, 0, 0.5], ["Co", "2d", "1/3", "2/3", 0.8323], ["Ni", "2d", "1/3", "2/3", 0.3319]], "relaxed_in": "r²SCAN", "starting_structure": "a calculated one from the Alexandria database"}, "ground_state": {"method": "r²SCAN", "program": "our DFT code", "energy_above_hull_meV_per_atom": 34, "magnetic_order": "ferrimagnetic"}, "repeats": [{"of": "a calculation of field gradients", "report": ["Electric field gradients at Co, by VASP in r²SCAN, for the crystal at rest. Vzz is the tensor's principal value of largest size, in 10²¹ V/m², and η its asymmetry. C_Q is the size of eQVzz/h, for ⁵⁹Co, which has spin 7/2 and Q = +420 mb. Every atom is held where it was in our DFT code's calculation of the field gradients.", "Co1: Vzz = +0.39 along c (towards a neighbouring Ti) and η = 0, so ⁵⁹Co has C_Q = 3.93 MHz and its highest NQR line at 0.843 MHz.", "Co2: Vzz = −0.23 along c (towards a neighbouring Ti) and η = 0, so ⁵⁹Co has C_Q = 2.35 MHz and its highest NQR line at 0.503 MHz.", "Co3: Vzz = −0.25 along c (towards a neighbouring Ti) and η = 0, so ⁵⁹Co has C_Q = 2.56 MHz and its highest NQR line at 0.548 MHz. A coarser mesh of k-points changes it by 7%.", "Of these sites Co1 counts, since its gradient is the largest.", "Vzz at other sites: Ti1 +0.34, Ti2 −0.29, Ti3 −0.16, Ni +0.02.", "In our tests in r²SCAN, gradients of under 10²¹ V/m² differed between the two codes by 0.09 × 10²¹ or more at one site in ten.", "The number of sites follows from the structure, which the repeat holds, so it isn't checked."]}], "notes_on_the_results": {"notes": ["At Co3, a coarser mesh of k-points changes the gradient by 8%.", "By Löwdin's projections, Co1's d orbitals hold 7.79 electrons, and dxy + dx²−y² − (dxz + dyz)/2 − dz² is 0.00, with z along the axis of Vzz; Co2's d orbitals hold 7.79 electrons, and dxy + dx²−y² − (dxz + dyz)/2 − dz² is 0.00, with z along the axis of Vzz; Co3's d orbitals hold 7.78 electrons, and dxy + dx²−y² − (dxz + dyz)/2 − dz² is 0.00, with z along the axis of Vzz. These counts move charge from anions to cations, so they compare only between sites with like neighbours, and to about 0.03 electron. A positive imbalance makes Vzz more positive, but uneven p orbitals, which aren't counted, often outweigh it.", "At Ti1, Ti2, Ti3 and Ni, a coarser mesh of k-points may change the gradient by up to a quarter, or by 0.04 × 10²¹ V/m² where it is small."]}, "run_times": {"this_property": ["Our DFT code, r²SCAN single point with electric field gradients, 2 runs (12 atoms, spin-polarised): 38 s (576 k-points) and 51 s (1,125 k-points) on 16 vCPUs.", "Our DFT code, r²SCAN single point (12 atoms, 576 k-points, spin-polarised): 35 s on 16 vCPUs (AMD EPYC).", "Together these used 33 vCPU-minutes."]}}